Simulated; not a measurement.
{"formula": "ScZrAu2Ga2", "space_group": "P-6m2", "property": "surface energy and work function", "of": {"face": "(0 0 0 1)", "terminations": ["Sc, with Au at 1.49 Å beneath it as cut", "Au, with Ga at 0.42 Å beneath it as cut"]}, "method": {"name": "r²SCAN on a slab", "program": "dft", "known_error": "In our r²SCAN tests, work functions were 0.2 eV too low on average and up to 0.7 (37 faces of 16 crystals), and five elements' mean surface energies within 21% of measurement; compounds' are untested."}, "notes": ["The surface stress is rough: in our test on one face of a metal, it went from 0.8 to 1.9 N/m with the mesh and the thickness.", "The cut breaks 18.2 Sc–Au (2.93 Å), 18.2 Sc–Ga (3.17 Å), 6.1 Au–Au (2.99 Å) and 6.1 Sc–Zr (3.34 Å) bonds per nm², for the two new faces together.", "The slab's two sides differ, so its energy and stress are their means, and any pair of numbers is in the order of the terminations.", "The slab is bare and stoichiometric. A learned potential (PET-OMat) chose its cut and starting positions, from which r²SCAN relaxed it, with its middle held. A reconstruction may have been missed, and no other thickness was tried.", "The values leave out spin–orbit coupling."], "values": {"mean_surface_energy_J_per_m2": 1.31, "work_function_eV": [2.57, 4.92], "mean_tensile_surface_stress_averaged_over_directions_N_per_m": 0.2, "outer_atoms_move_out_from_slab_middle_A": [{"Sc": -0.17}, {"Au": -0.35}]}, "structure": {"cell": {"a": 4.368, "c": 6.674}, "sites": [["Sc", "1a", 0, 0, 0], ["Zr", "1b", 0, 0, 0.5], ["Au", "2h", "1/3", "2/3", 0.2239], ["Ga", "2i", "2/3", "1/3", 0.2874]], "relaxed_in": "r²SCAN", "starting_structure": "a calculated one from the Open Quantum Materials Database", "slab": {"atoms": 12, "thickness_A": 13.3, "surface_cell": {"a": 4.37, "b": 4.37, "gamma": 120.0}}}, "ground_state": {"method": "r²SCAN", "program": "dft", "energy_above_hull_meV_per_atom": 22, "magnetic_order": "none"}, "notes_on_the_results": {"notes": ["Another cut of this face gives 1.38 J/m²."]}, "run_times": {"this_property": ["The learned potential PET-OMat, first guess at the structure, which DFT may not use (6 atoms): 9 s on 4 vCPUs (AMD EPYC).", "The learned potential PET-OMat, screening and relaxations of candidate slabs, 3 runs (at most 112 atoms): from 45 s (1 face) to 3.8 min (12 faces) on 16 vCPUs, summing to 5.8 min.", "r²SCAN relaxation in a fixed cell, 6 runs (cell with vacuum): from 10 s (12 atoms, 81 k-points, 4 steps) to 7.2 min (60 atoms, 25 k-points, 6 steps) on 16 vCPUs (Intel Xeon), summing to 15 min.", "r²SCAN single point, 4 runs: from 32 s (6 atoms, 1,690 k-points) to 2.6 min (6 atoms, 1,820 k-points) on 4 vCPUs (Intel Xeon), summing to 5.6 min.", "r²SCAN single point, 8 runs: from 45 s (24 atoms, 104 k-points, cell with vacuum) to 4.2 min (60 atoms, 49 k-points, cell with vacuum) on 16 vCPUs (Intel Xeon), summing to 14 min.", "Together these used 9.7 vCPU-hours.", "These runs were for 6 cuts of its faces together."]}}